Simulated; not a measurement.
{"material": "amorphous Sn₄₄Zn₃₀Si₁₄In₁₂ oxide", "nominal_atomic_percent": {"In": 4.55, "O": 62.12, "Si": 5.3, "Sn": 16.67, "Zn": 11.36}, "how_its_cells_were_made": "The learned potential PET-MAD-S 1.6 cooled 6 melts of about 99 atoms (starting temperature 3200 to 3700 K) at 70 to 81 K/ps, with its pressure corrected to DFT's, to 45% of their starting temperature, and then to 300 K in a few ps. VASP, in r²SCAN+rVV10 without spin, then relaxed each glass's atoms and volume at 0 K. Springs kept the hot anions from pairing. So fast a quench leaves more disorder than a real glass has, and the composition may really crystallise or unmix.", "cell": "Number 4 of 6. One cell's values scatter about the glass's.", "atoms_in_the_cell": {"In": 4, "O": 62, "Si": 5, "Sn": 17, "Zn": 12}, "structure": {"method": "A learned potential's quench, last relaxed in r²SCAN+rVV10 by our DFT code.", "cubic_cell_side_angstrom": 10.786, "positions_angstrom": {"In": [[7.78, 6.02, 2.84], [0.0, 10.45, 6.37], [10.31, 6.39, 6.62], [7.17, 0.14, 5.66]], "O": [[8.52, 7.14, 7.39], [8.53, 4.24, 3.84], [1.16, 5.14, 3.57], [7.9, 7.41, 4.38], [7.97, 0.02, 0.82], [10.03, 1.54, 7.24], [1.47, 1.09, 6.05], [3.7, 6.48, 4.26], [5.16, 3.64, 8.78], [0.38, 8.5, 0.1], [3.95, 3.2, 4.05], [4.94, 5.59, 10.35], [6.74, 3.87, 0.92], [5.68, 1.44, 10.4], [8.17, 2.02, 5.1], [9.08, 5.63, 1.2], [3.64, 4.75, 1.54], [3.08, 0.74, 3.83], [2.48, 8.74, 4.95], [9.27, 10.74, 9.22], [8.63, 7.98, 9.93], [0.05, 10.28, 4.05], [2.84, 7.78, 9.88], [6.66, 1.71, 2.55], [2.37, 3.53, 6.15], [1.24, 5.61, 0.46], [10.65, 2.63, 4.37], [9.35, 8.08, 2.16], [6.57, 7.96, 1.75], [5.24, 10.37, 1.6], [3.01, 3.04, 10.18], [6.78, 0.76, 7.66], [1.45, 7.73, 2.39], [8.22, 2.44, 9.5], [3.45, 10.59, 10.47], [3.99, 8.07, 1.57], [10.56, 7.45, 4.78], [3.7, 8.38, 7.38], [10.25, 3.48, 10.52], [3.2, 5.48, 8.31], [0.92, 0.85, 10.05], [5.93, 5.39, 3.26], [1.35, 2.44, 1.99], [0.94, 3.3, 8.35], [0.32, 6.46, 8.61], [5.98, 9.82, 9.85], [5.12, 9.05, 3.79], [6.33, 7.31, 8.72], [1.85, 10.53, 1.71], [5.99, 9.16, 6.31], [5.33, 1.15, 5.13], [9.16, 1.75, 2.55], [0.62, 8.99, 7.72], [1.64, 6.43, 6.3], [4.04, 2.1, 1.46], [5.4, 6.47, 6.33], [7.94, 5.37, 9.22], [9.78, 4.38, 6.49], [3.91, 1.78, 7.48], [7.88, 10.32, 3.44], [6.19, 4.04, 6.44], [8.89, 9.69, 5.89]], "Si": [[7.93, 6.96, 8.9], [7.88, 0.7, 2.3], [5.31, 8.82, 2.23], [9.05, 2.73, 3.93], [5.02, 10.78, 10.78]], "Sn": [[10.24, 1.84, 9.22], [2.28, 8.88, 0.67], [5.28, 5.63, 8.28], [4.36, 8.12, 5.44], [2.3, 1.42, 0.51], [7.43, 0.59, 9.54], [4.93, 3.58, 0.15], [3.31, 1.72, 5.59], [10.73, 6.9, 1.26], [2.01, 7.47, 8.02], [0.4, 2.93, 6.32], [8.38, 4.13, 10.71], [9.28, 8.86, 4.04], [1.7, 6.93, 4.33], [4.86, 1.42, 3.16], [2.43, 3.88, 2.83], [2.98, 3.43, 8.19]], "Zn": [[0.35, 1.14, 3.06], [5.85, 2.38, 7.41], [8.05, 8.78, 0.82], [0.49, 4.86, 9.61], [5.34, 9.02, 8.19], [3.07, 5.97, 10.66], [7.15, 7.57, 6.1], [4.51, 6.28, 2.4], [5.22, 4.93, 4.95], [10.24, 9.06, 9.29], [7.99, 3.92, 5.95], [1.99, 9.92, 3.58]]}}, "density": {"method": "The volume that VASP's r²SCAN+rVV10 gave after the learned potential's quench.", "known_error": "It was 4% from the measured density (root mean square) in 45 oxide glasses and dense films.", "g_per_cm3": 5.82}, "thermal_conductivity": {"method": "Calculated by the harmonic theory of Allen and Feldman, in r²SCAN+rVV10 without spin, by our plane-wave PAW DFT code. That relaxed the cell's atoms again at its volume, to 0.003 eV/Å, and found its force constants by perturbation theory, at 500 eV and Γ. They were interpolated to 4×4×4 wavevectors, with the long-ranged forces of the Born charges. A mode's diffusivity sums its couplings to the others by the heat flux, and we gave that sum's delta function a Gaussian's standard deviation of 1.1 meV, which is four spacings of the lower half of the modes. The modes have Bose–Einstein statistics, and the structure is frozen at every temperature. Anharmonicity, the long free paths of sound waves, any electrons' heat and a film's interfaces are left out.", "known_error": "It usually reads low, and it failed its check on films. For about 55 bulk oxide glasses at room temperature, it gave a median 0.8 of the measured value, and 0.65 to 1.1 for eight in ten. About a quarter of those were measured as diffusivities, which we multiplied by our own heat capacities. For 19 oxide and nitride films the median was 0.8 too, but that range was 0.5 to 1.6, and it predicted the changes between one laboratory's films no better than assuming none. In–Zn and In–Ga–Zn oxides read 0.45 to 0.75, and no oxide of Hf or Zr could be checked. Other temperatures are nearly unchecked, and the cold values can be much lower still, as Si₃N₄'s was at 100 K.", "at_300_k_w_per_m_k": 0.726, "along_x_y_and_z_at_300_k_w_per_m_k": [0.765, 0.681, 0.731], "by_temperature_w_per_m_k": {"100 K": 0.413, "150 K": 0.539, "200 K": 0.625, "250 K": 0.684, "300 K": 0.726, "400 K": 0.777, "500 K": 0.805, "600 K": 0.822}}, "dielectric_response": {"method": "Perturbation theory in r²SCAN+rVV10 by our DFT code, on a shifted 2×2×2 mesh, with the ions' part from the harmonic modes at Γ. One soft mode can dominate that part in a cell.", "known_error": "These weren't themselves checked against measurements. In 356 oxide cells both constants were a median 2% above those of a method in VASP, whose static constant erred by about 25% against measured oxides. That one was 1.6 to 1.8 times too high for five of nine films with much La or Zr, and only 0.4 to 0.6 of the four highest measured constants, those of Nb₂O₅, SrTa₂O₆, LaLuO₃ and a bismuth borate.", "electronic_dielectric_constant": 3.93, "static_dielectric_constant": 12.6, "mean_born_charges_e": {"In": 3.38, "O": -1.99, "Si": 3.29, "Sn": 3.97, "Zn": 2.15}}, "run_times": ["r²SCAN+rVV10 relaxation, perturbation theory with a field and Allen–Feldman sums in our DFT code (100 atoms): 588 s on 16 vCPUs (AMD EPYC)."]}